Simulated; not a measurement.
{"formula": "Mg2NiWO6", "space_group": "R3", "property": "phonon spectrum", "method": {"name": "harmonic phonons by finite displacements in r²SCAN+U", "program": "The DFT code for the forces and phonopy 4.13 for the interpolation, with our own scripts for the force constants and sums", "known_error": "In our tests of r²SCAN on magnetic insulators, mostly with a U, the highest optical frequency at Γ, without any longitudinal shift, was typically 1% from the measured one and at worst 35% (17 crystals), and the entropy, which lacks the spins' part, up to 22% too low (4)."}, "notes": ["The force constants are from frozen waves at 4 distinct wavevectors, on a superlattice that is at least 10 Å across.", "The LO–TO splitting is from Born charges and ε∞ found by perturbation theory with PBEsol+U, on the crystal as relaxed in PBEsol+U, with a U of 6.2 eV on Ni and 6.2 eV on W, so the longitudinal modes and the highest frequency are less sure than the rest.", "The optical frequencies at Γ are without the shift of the longitudinal modes.", "The sums over the modes are given whether or not the crystal survives to each temperature, and leave out anharmonicity, thermal expansion and the spins' part.", "An instability between the calculated wavevectors could be missed, as could a weak one to a uniform strain.", "The Debye temperature is that of a Debye spectrum with the same mean frequency, and can lie far from the usual one, which rests on the sound waves.", "The dispersion's lines are in the reciprocal axes of the conventional cell, and run from Γ up to the wave that doubles the primitive cell. A point with * is interpolated, which is least sure for the lowest branches, and can make a real mode imaginary. At ζ = 0 the longitudinal modes have their shift for that direction.", "Wavevectors q are in the reciprocal axes of the conventional cell.", "The values leave out spin–orbit coupling.", "The remaining notes are on the crystal's structure and ground state.", "In our tests on oxides of divalent Mn or Ni, the gap in r²SCAN with a U was mostly too narrow, by up to 1.8 eV.", "With spin–orbit coupling a gap in r²SCAN+U is usually too narrow, so it needn't be nearer the real one than the gap without.", "r²SCAN+U can choose the wrong magnetic order, or give one to a crystal that really has none."], "structure": {"cell": {"a": 5.115, "c": 13.802}, "sites": [["Mg", "3a", 0, 0, 0], ["Mg", "3a", 0, 0, 0.5016], ["Ni", "3a", 0, 0, 0.2099], ["W", "3a", 0, 0, 0.7054], ["O", "9b", 0.0322, 0.3341, 0.7731], ["O", "9b", 0.0453, 0.6769, 0.2793]], "relaxed_in": "r²SCAN+U (U = 2.4 eV on Ni and 3 eV on W)", "starting_structure": "a calculated one from the Alexandria database"}, "values": {"has_imaginary_modes": false, "highest_frequency_cm-1": 828, "optical_frequencies_at_gamma_cm-1": [180, 213, 218, 218, 236, 236, 272, 272, 298, 298, 302, 365, 365, 371, 389, 422, 429, 429, 501, 501, 534, 590, 590, 606, 646, 646, 816], "highest_longitudinal_frequency_at_gamma_cm-1": 827, "frequencies_at_zone_boundary_cm-1": {"q = (0, 1/2, 1)": [101, 114, 143, 168, 178, 196, 219, 233, 260, 264, 282, 297, 309, 346, 361, 368, 381, 394, 408, 444, 458, 505, 533, 558, 587, 597, 625, 671, 739, 815], "q = (0, 0, 3/2)": [101, 101, 147, 161, 161, 193, 231, 261, 261, 284, 284, 335, 337, 337, 353, 358, 358, 408, 417, 417, 465, 502, 502, 566, 589, 589, 646, 646, 754, 828], "q = (1/2, 0, 1/2)": [105, 108, 139, 154, 168, 197, 242, 252, 254, 274, 285, 304, 309, 320, 346, 364, 375, 399, 411, 426, 453, 507, 513, 572, 583, 598, 618, 672, 760, 820]}, "dispersion_cm-1": {"(ζ, 0, 0)": {"ζ = 0": [0, 0, 0, 180, 213, 218, 220, 236, 256, 272, 284, 298, 301, 302, 365, 371, 381, 389, 422, 429, 460, 501, 534, 578, 590, 600, 606, 646, 776, 816], "ζ = 3/4*": [92, 108, 136, 171, 176, 191, 233, 246, 259, 278, 286, 312, 326, 332, 351, 357, 383, 387, 422, 439, 448, 505, 526, 551, 587, 593, 630, 663, 756, 819], "ζ = 3/2": [101, 114, 143, 168, 178, 196, 219, 233, 260, 264, 282, 297, 309, 346, 361, 368, 381, 394, 408, 444, 458, 505, 533, 558, 587, 597, 625, 671, 739, 815]}, "(ζ, ζ, 0)": {"ζ = 0": [0, 0, 0, 180, 213, 218, 220, 236, 256, 272, 284, 298, 301, 302, 365, 371, 381, 389, 422, 429, 460, 501, 534, 578, 590, 600, 606, 646, 776, 816], "ζ = 1/3*": [106, 123, 138, 160, 169, 180, 226, 247, 253, 277, 292, 299, 313, 331, 355, 367, 378, 398, 405, 440, 453, 508, 517, 557, 585, 607, 612, 680, 746, 818], "ζ = 1/2": [101, 114, 143, 168, 178, 196, 219, 233, 260, 264, 282, 297, 309, 346, 361, 368, 381, 394, 408, 444, 458, 505, 533, 558, 587, 597, 625, 671, 739, 815]}, "(0, 0, ζ)": {"ζ = 0": [0, 0, 0, 181, 218, 218, 236, 236, 248, 272, 272, 298, 298, 365, 365, 368, 372, 393, 429, 429, 459, 501, 501, 560, 590, 590, 646, 646, 748, 827], "ζ = 3/4*": [63, 67, 115, 180, 182, 188, 238, 250, 258, 280, 283, 312, 313, 351, 359, 361, 369, 403, 422, 426, 462, 500, 502, 563, 586, 592, 643, 650, 750, 828], "ζ = 3/2": [101, 101, 147, 161, 161, 193, 231, 261, 261, 284, 284, 335, 337, 337, 353, 358, 358, 408, 417, 417, 465, 502, 502, 566, 589, 589, 646, 646, 754, 828]}}, "density_of_states": {"bin_width_cm-1": 50, "percent_of_modes": [0, 3, 7, 9, 7, 11, 10, 12, 7, 3, 7, 8, 5, 3, 1, 2, 3]}, "mean_frequency_cm-1": 384, "mean_frequency_by_element_cm-1": {"Mg": 325, "Ni": 213, "W": 192, "O": 465}, "debye_temperature_of_the_mean_frequency_K": 737, "widest_gap_cm-1": 59, "branch_groups": [{"branches": 3, "range_cm-1": [0, 147], "kinetic_energy_percent": {"W": 67, "O": 14}}, {"branches": 18, "range_cm-1": [154, 465], "kinetic_energy_percent": {"O": 52, "Mg": 29, "Ni": 15}}, {"branches": 7, "range_cm-1": [500, 680], "kinetic_energy_percent": {"O": 91}}, {"branches": 1, "range_cm-1": [739, 776], "kinetic_energy_percent": {"O": 91}}, {"branches": 1, "range_cm-1": [814, 828], "kinetic_energy_percent": {"O": 98}}], "zero_point_energy_meV_per_atom": 71.5, "vibrational_free_energy_meV_per_atom": {"50 K": 71, "100 K": 70, "200 K": 64, "298 K": 50, "600 K": -28, "1000 K": -186}, "vibrational_entropy_J_per_K_mol_atoms": {"50 K": 0.7, "100 K": 3.2, "200 K": 10.2, "298 K": 16.8, "600 K": 31.6, "1000 K": 43.6}, "isochoric_heat_capacity_J_per_K_mol_atoms": {"50 K": 1.8, "100 K": 6.3, "200 K": 14.2, "298 K": 18.5, "600 K": 22.9, "1000 K": 24.2}, "isochoric_specific_heat_at_298_K_J_per_g_K": 0.478, "mean_on_site_force_constant_N_per_m": {"Mg": 169, "Ni": 180, "W": 649, "O": 234}, "rms_displacement_along_one_axis_at_298_K_Å": {"Mg": 0.075, "Ni": 0.066, "W": 0.055, "O": 0.073}, "rms_displacement_along_one_axis_at_0_K_Å": {"Mg": 0.05, "Ni": 0.039, "W": 0.026, "O": 0.053}, "rms_displacement_by_axis_at_298_K_Å": {"Mg": {"c": 0.079, "perpendicular to c": 0.072}, "Ni": {"c": 0.07, "perpendicular to c": 0.065}, "W": {"c": 0.055, "perpendicular to c": 0.055}, "O": {"c": 0.076, "perpendicular to c": 0.071}}}, "ground_state": {"method": "r²SCAN+U", "program": "dft", "energy_above_hull_meV_per_atom": 51, "magnetic_order": "antiferromagnetic"}, "notes_on_the_results": {"notes": ["The zone's boundary is listed only where a wave doubles the cell. The softest mode there has 73% of its kinetic energy on W and 12% on O. W moves furthest.", "The forces are those of its calculated antiferromagnetic order at 0 K."]}, "run_times": {"this_property": ["r²SCAN+U single point, 93 runs (spin-polarised): from 15 s (20 atoms, 100 k-points) to 64 s (40 atoms, 50 k-points) on 16 vCPUs (AMD EPYC), summing to 53 min.", "PBEsol+U single point (20 atoms, 49 k-points, spin-polarised): 11 s on 4 vCPUs (AMD EPYC).", "PBEsol+U single point (20 atoms, 242 k-points, spin-polarised): 16 s on 16 vCPUs (AMD EPYC).", "PBEsol+U relaxation (20 atoms, 49 k-points, spin-polarised, 6 steps): 8 s on 16 vCPUs (AMD EPYC).", "PBEsol+U single point with band energies, 3 runs (20 atoms, 242 k-points, spin-polarised): from 17 s (bands at 30 k-points) to 23 s (bands at 60 k-points) on 16 vCPUs (AMD EPYC), summing to 59 s.", "PBEsol+U DFPT permittivity and Born charges with their ground state (20 atoms, 49 k-points, further k-points of its own for the field's response, spin-polarised): 30 s on 16 vCPUs (AMD EPYC).", "phonopy, phonon spectrum and thermal properties from given force constants (10 atoms): 5 s on 4 vCPUs (AMD EPYC).", "phonopy, phonon density of states from given force constants (10 atoms): 4 s on 4 vCPUs (AMD EPYC).", "phonopy, phonon dispersion from given force constants (10 atoms): 2 s on 4 vCPUs (AMD EPYC).", "Together these used 15 vCPU-hours."]}}